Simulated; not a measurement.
{"formula": "ScRuSi", "space_group": "P-62m", "property": "phonon spectrum", "method": {"name": "harmonic phonons by finite displacements in r²SCAN", "program": "The DFT code for the forces and phonopy 4.13 for the interpolation, with our own scripts for the force constants and sums", "known_error": "In our tests on crystals that r²SCAN makes metals without moments, the entropy at 298 K was typically 2% from the measured one and at worst 13% too low (13 crystals), the highest optical frequency at Γ, without any longitudinal shift, typically 4% and at worst 14% (14), and the zone's boundary wasn't tested."}, "notes": ["The force constants are from frozen waves at 6 distinct wavevectors, on a superlattice that is at least 13 Å across.", "The electrons are smeared by 0.15 eV, which weakens any anomaly that comes from the Fermi surface.", "The sums over the modes are given whether or not the crystal survives to each temperature, and leave out anharmonicity, thermal expansion and the electrons' part.", "The k-points can move a metal's low modes far: in our tests a denser mesh raised one by half in one metal, and made a large imaginary one real in another.", "An instability that the Fermi surface causes between the calculated wavevectors could be missed, as could a weak one to a uniform strain.", "The Debye temperature is that of a Debye spectrum with the same mean frequency, and can lie far from the usual one, which rests on the sound waves.", "The dispersion's lines are in the reciprocal axes of the conventional cell, and run from Γ up to the wave that doubles the primitive cell. A point with * is interpolated, which is least sure for the lowest branches, and can make a real mode imaginary."], "caution": "The crystal's structure or ground state is in some doubt; see the notes after the results.", "structure": {"cell": {"a": 6.894, "c": 3.357}, "sites": [["Sc", "3f", 0.4009, 0, 0], ["Ru", "3g", 0.7484, 0, 0.5], ["Si", "1a", 0, 0, 0], ["Si", "2d", "1/3", "2/3", 0.5]], "relaxed_in": "r²SCAN", "starting_structure": "a calculated one from the Materials Project"}, "values": {"has_imaginary_modes": false, "highest_frequency_cm-1": 445, "optical_frequencies_at_gamma_cm-1": [149, 149, 162, 173, 179, 179, 204, 204, 226, 226, 229, 233, 241, 241, 251, 315, 353, 353, 361, 394, 395, 395, 438, 438], "frequencies_at_zone_boundary_cm-1": {"M": [100, 106, 117, 134, 146, 158, 175, 182, 187, 195, 198, 204, 207, 213, 227, 232, 241, 268, 339, 353, 359, 384, 386, 395, 400, 419, 423], "A": [109, 148, 148, 167, 167, 172, 183, 195, 199, 199, 201, 208, 208, 225, 225, 258, 258, 309, 320, 342, 342, 368, 385, 385, 404, 404, 445], "L": [124, 138, 148, 171, 174, 178, 181, 188, 196, 207, 211, 213, 214, 214, 229, 233, 256, 259, 337, 343, 352, 377, 385, 385, 393, 407, 441]}, "dispersion_cm-1": {"(ζ, 0, 0)": {"ζ = 0": [0, 0, 0, 149, 149, 162, 173, 179, 179, 204, 204, 226, 226, 229, 233, 241, 241, 251, 315, 353, 353, 361, 394, 395, 395, 438, 438], "ζ = 1/4*": [59, 62, 94, 138, 155, 158, 171, 177, 187, 198, 200, 214, 221, 224, 228, 241, 242, 255, 326, 356, 359, 363, 393, 395, 397, 430, 432], "ζ = 1/2": [100, 106, 117, 134, 146, 158, 175, 182, 187, 195, 198, 204, 207, 213, 227, 232, 241, 268, 339, 353, 359, 384, 386, 395, 400, 419, 423]}, "(ζ, ζ, 0)": {"ζ = 0": [0, 0, 0, 149, 149, 162, 173, 179, 179, 204, 204, 226, 226, 229, 233, 241, 241, 251, 315, 353, 353, 361, 394, 395, 395, 438, 438], "ζ = 1/3*": [112, 119, 122, 122, 152, 152, 179, 179, 187, 201, 201, 205, 205, 207, 225, 225, 241, 269, 347, 347, 367, 385, 385, 395, 400, 418, 418], "ζ = 1/2": [100, 106, 117, 134, 146, 158, 175, 182, 187, 195, 198, 204, 207, 213, 227, 232, 241, 268, 339, 353, 359, 384, 386, 395, 400, 419, 423]}, "(0, 0, ζ)": {"ζ = 0": [0, 0, 0, 149, 149, 162, 173, 179, 179, 204, 204, 226, 226, 229, 233, 241, 241, 251, 315, 353, 353, 361, 394, 395, 395, 438, 438], "ζ = 1/4": [105, 105, 126, 153, 153, 159, 166, 173, 189, 189, 210, 210, 216, 216, 219, 234, 234, 238, 300, 331, 377, 377, 379, 379, 410, 410, 425], "ζ = 1/2": [109, 148, 148, 167, 167, 172, 183, 195, 199, 199, 201, 208, 208, 225, 225, 258, 258, 309, 320, 342, 342, 368, 385, 385, 404, 404, 445]}}, "density_of_states": {"bin_width_cm-1": 25, "percent_of_modes": [0, 0, 1, 2, 5, 7, 11, 12, 15, 9, 4, 2, 3, 3, 5, 13, 6, 2]}, "mean_frequency_cm-1": 250, "mean_frequency_by_element_cm-1": {"Sc": 239, "Ru": 182, "Si": 330}, "debye_temperature_of_the_mean_frequency_K": 480, "widest_gap_cm-1": 0, "zero_point_energy_meV_per_atom": 46.6, "vibrational_free_energy_meV_per_atom": {"50 K": 46, "100 K": 45, "200 K": 34, "298 K": 13, "600 K": -90, "1000 K": -284}, "vibrational_entropy_J_per_K_mol_atoms": {"50 K": 1.0, "100 K": 5.4, "200 K": 15.8, "298 K": 24.0, "600 K": 40.2, "1000 K": 52.7}, "isochoric_heat_capacity_J_per_K_mol_atoms": {"50 K": 2.9, "100 K": 10.6, "200 K": 18.9, "298 K": 21.8, "600 K": 24.1, "1000 K": 24.6}, "isochoric_specific_heat_at_298_K_J_per_g_K": 0.376, "mean_on_site_force_constant_N_per_m": {"Sc": 169, "Ru": 215, "Si": 195}, "rms_displacement_along_one_axis_at_298_K_Å": {"Sc": 0.067, "Ru": 0.056, "Si": 0.069}, "rms_displacement_along_one_axis_at_0_K_Å": {"Sc": 0.042, "Ru": 0.032, "Si": 0.046}, "rms_displacement_by_axis_at_298_K_Å": {"Sc": {"c": 0.064, "perpendicular to c": 0.069}, "Ru": {"c": 0.061, "perpendicular to c": 0.053}, "Si": {"c": 0.076, "perpendicular to c": 0.065}}}, "measured": ["Measured on ScRuSi (orthorhombic Co2P-type (TiNiSi-type), Pnma): Debye temperature 388 K (calorimetric, low-temperature specific heat)."], "ground_state": {"method": "r²SCAN", "program": "dft", "energy_above_hull_meV_per_atom": 0, "magnetic_order": "none"}, "notes_on_the_results": {"notes": ["The zone's boundary is listed only where a wave doubles the cell. The softest mode there has 65% of its kinetic energy on Ru, 23% on Sc and 12% on Si, and moves the atoms mostly perpendicular to c. Sc moves furthest.", "The spectrum has no gap wider than 6 cm⁻¹.", "The remaining notes are on the crystal's structure and ground state.", "Learned potentials relaxed some other structures of this formula and put them higher, and DFT didn't calculate them, so one may still be lower."]}, "run_times": {"this_property": ["r²SCAN single point (9 atoms, 1,024 k-points): 28 s on 4 vCPUs (AMD EPYC).", "r²SCAN single point, 39 runs: from 34 s (9 atoms, 1,024 k-points) to 2.8 min (36 atoms, 256 k-points) on 16 vCPUs, summing to 55 min.", "phonopy, phonon spectrum and thermal properties from given force constants (9 atoms): 2 s on 4 vCPUs (AMD EPYC).", "phonopy, phonon density of states from given force constants (9 atoms): 2 s on 4 vCPUs (AMD EPYC).", "phonopy, phonon dispersion from given force constants (9 atoms): 2 s on 4 vCPUs (AMD EPYC).", "Together these used 15 vCPU-hours."]}}